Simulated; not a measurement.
{"formula": "Ti2CrIr2CuAl2", "space_group": "P-4m2", "property": "altermagnetism and spin splitting", "method": {"name": "r²SCAN", "program": "dft", "known_error": "Its classing of a given order agreed with a second analysis for all 137 antiferromagnets in our tests, so it is as sure as the calculated order and structure."}, "notes": ["The values leave out spin–orbit coupling.", "The remaining notes are on the crystal's structure and ground state.", "r²SCAN can give a metal moments that are too large, or that the real one lacks, and can choose the wrong order."], "caution": "The crystal's structure or ground state is in some doubt; see the notes after the results.", "values": {"is_altermagnet": false, "largest_spin_moment_within_a_sphere_μB": 2.55}, "structure": {"cell": {"a": 4.288, "c": 6.089}, "sites": [["Ti", "2g", 0, 0.5, 0.252], ["Cr", "1a", 0, 0, 0], ["Ir", "1b", 0.5, 0.5, 0], ["Ir", "1d", 0, 0, 0.5], ["Cu", "1c", 0.5, 0.5, 0.5], ["Al", "2g", 0, 0.5, 0.7422]], "relaxed_in": "r²SCAN", "starting_structure": "a calculated one from the Open Quantum Materials Database"}, "ground_state": {"method": "r²SCAN", "program": "dft", "energy_above_hull_meV_per_atom": 0, "magnetic_order": "antiferromagnetic"}, "notes_on_the_results": {"notes": ["In the calculated order, spins are opposed in 1/4 of the Cr–Cr pairs at 4.29 Å and in half at 6.06 Å. The real crystal's pattern can be another.", "It isn't an altermagnet, since a translation takes one spin's atoms to the other's, which makes the two spins' bands the same at every k-point. None of the orders that were searched is one.", "The remaining notes are on the crystal's structure and ground state.", "In its magnetic order, a distortion shifts atoms by up to 0.02 Å, which is averaged out in the structure that is given."]}}